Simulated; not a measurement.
{"formula": "Ba3TmRu2O9", "space_group": "P6_3/mmc", "property": "altermagnetism and spin splitting", "method": {"name": "r²SCAN", "program": "our DFT code", "known_error": "Its classing of a given order agreed with a second analysis for all 137 antiferromagnets in our tests, so it is as sure as the calculated order and structure."}, "notes": ["The class leaves out the moments of the 4f electrons that are held in the core, and so holds only while those have no order of their own.", "The remaining notes are on the crystal's structure and ground state.", "Tm is calculated as trivalent, with its 4f electrons held in the core, so their moment and levels are left out. Its PAW file is pslibrary's, regenerated with an added f projector that was set by agreement with VASP.", "Tm's empty 4f level may really lie below the conduction band, and narrow the gap.", "r²SCAN can choose the wrong magnetic order, or give one to a crystal that really has none."], "caution": "The crystal's structure or ground state is in some doubt; see the notes after the results.", "values": {"is_altermagnet_without_4f_moments": false, "largest_spin_moment_within_a_sphere_without_4f_moments_μB": 1.36, "best_other_order_less_best_altermagnet_meV_per_magnetic_atom": -91}, "structure": {"cell": {"a": 5.886, "c": 14.348}, "sites": [["Ba", "2b", 0, 0, 0.25], ["Ba", "4f", "1/3", "2/3", 0.096], ["Tm", "2a", 0, 0, 0], ["Ru", "4f", "1/3", "2/3", 0.6609], ["O", "6h", 0.5111, 0.0222, 0.25], ["O", "12k", 0.1746, 0.3492, 0.5872]], "relaxed_in": "r²SCAN", "starting_structure": "a measured one from the Crystallography Open Database"}, "ground_state": {"method": "r²SCAN", "program": "our DFT code", "energy_above_hull_meV_per_atom": 0, "magnetic_order_without_4f_moments": "antiferromagnetic"}, "notes_on_the_results": {"notes": ["In the calculated order, spins are parallel out to 2.56 Å, and opposed in all of the Ru–Ru pairs at 5.73 Å and in none at 5.89 Å. The real crystal's pattern can be another.", "It isn't an altermagnet, since an inversion takes one spin's atoms to the other's, which makes the two spins' bands the same at every k-point. Of the orders that were searched, the best altermagnet lies 91 meV per Ru higher. That compares the best order of each sort on the structure and k-points of the search's rougher runs, and so leaves out what each gains by relaxing.", "The remaining notes are on the crystal's structure and ground state.", "Without a U, the gap in r²SCAN of a compound with moments on an open d shell can be several times too narrow.", "The ground state leaves out spin–orbit coupling, which is strong on Ru, and can change or remove the moments, and with them the order and any gap."]}}